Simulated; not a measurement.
{"formula": "Sr4Ca3Mg", "space_group": "P4/mmm", "property": "orbital make-up of the electronic states", "method": {"name": "r²SCAN, with Löwdin's projections of the states", "program": "our DFT code", "known_error": "In our tests on 61 crystals, our DFT code and VASP agreed within 0.05 eV on a centre and 1 point on a share nine times in ten, but another choice of orbitals often changes a share by 10 to 60% of itself, and typically moves a centre by 0.1 eV, or by 0.3 for an early metal's d and 0.7 for a metal's p."}, "notes": ["Our DFT code projects the states on free atoms' orbitals, made orthogonal by Löwdin's method, and our own script averages over energy, so counts and shares are approximate.", "Densities of states are of both spins, and are converged to about 5%, except beside narrow peaks and in dips. Those at the Fermi level are averaged over about 0.1 eV, so beside a steep edge they take in its tail.", "The rest of the states lies in shells that aren't named, such as most elements' outer s, or in no orbital, as between the atoms. Most metals' empty p shells aren't projected on, so their neighbours' counts and shares take in part of that weight.", "The empty d shells of Sr and Ca are projected on for the shares, and not for the counts.", "The d shells of Sr and Ca are wide enough to take in part of the neighbours' states, so their weight at the Fermi level can be too high."], "values": {"states_at_the_fermi_level_per_eV_per_atom": 1.19, "mean_states_per_eV_per_atom_in_ranges_from_the_fermi_level": {"−1.5 to 0 eV": 0.78, "−0.3 to 0 eV": 1.08, "0 to 0.3 eV": 1.09, "0 to 1.5 eV": 1.44}, "shares_at_the_fermi_level_percent": {"Sr 4d": 50, "Ca 3d": 21, "the rest": 29}, "states_at_the_fermi_level_per_eV_per_atom_of_its_element": {"Sr 4d": 1.19, "Ca 3d": 0.67}}, "structure": {"cell": {"a": 4.19, "c": 21.239}, "sites": [["Sr", "2g", 0, 0, 0.1338], ["Sr", "2g", 0, 0, 0.4023], ["Ca", "1c", 0.5, 0.5, 0], ["Ca", "2h", 0.5, 0.5, 0.2677], ["Mg", "1d", 0.5, 0.5, 0.5]], "relaxed_in": "r²SCAN", "starting_structure": "a calculated one from the Alexandria database"}, "ground_state": {"method": "r²SCAN", "program": "our DFT code", "energy_above_hull_meV_per_atom": 38, "magnetic_order": "none"}, "notes_on_the_results": {"notes": ["This analysis names no shell of its elements.", "Within 1.5 eV of the Fermi level the density of states, per eV and atom and averaged over about 0.1 eV, is highest (1.84) at +0.65 eV. Within 1.5 eV of the Fermi level it is lowest (0.51) at the lower end of that range."]}, "run_times": {"this_property": ["Our DFT code, r²SCAN single point with density of states (8 atoms, 243 k-points, 1,024-point k-mesh for the density of states): 20 s on 16 vCPUs (AMD EPYC)."]}}